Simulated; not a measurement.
{"material": "amorphous Si₀.₈Zr₀.₂O₂ on monolayer WS₂", "family": "amorphous insulators on monolayer channels", "design": {"channel": "WS2", "host": "Si", "guest": "Zr", "share": 0.2, "nitrogen": 0}, "what": "one periodic stack of amorphous Si₀.₈Zr₀.₂O₂ and monolayer WS₂, with two interfaces", "formula": "W12Zr8H8O84S24Si32", "method": "A stack is periodic, with one perfect trigonal prismatic sheet of 12 formula units between the two faces of a film of the insulator. The film was melted and quenched alone by the learned potential PET-MAD, with every mass set to 25 u, and four hydrogens on each face, which extra anions balance (two H₂O in an oxide). Restraints kept it within 21 Å, the anions apart, and each hydrogen on an anion near its face. That potential, with D3's dispersion, laid the sheet on the film and set the stack's height. Then r²SCAN+rVV10 relaxed its atoms for up to about eight steps at Γ, and r²SCAN at one other k-point lined up the sheet and the film's middle by the potentials at their atoms. The insulator's edges are medians over 6 cells of the glass alone, which PET-MAD quenched and r²SCAN relaxed. They are from PBE0 with 1/ε∞ of exact exchange, in one snapshot of PET-MAD's zero-point and 300 K vibrations. The sheet is cut from the 2H crystal, as r²SCAN+rVV10 relaxes that. Its edges are the free sheet's in HSE06, each moved as spin–orbit coupling moves r²SCAN's. The code is our DFT code, but for the crystal, the spin–orbit shifts and the glass's ε∞, which are VASP's.", "check_against_measurements": {"summary": "This method failed its check, against 20 barriers for holes by photoemission on MoS₂ and WS₂ of one or more layers. A change of insulator was 1.31 eV off (root mean square), where 0.5 was allowed and predicting no change gives 1.28. The values were 1.0 eV off, and the worst, one each of TiO₂ and ZnO, 2.5 eV. Three changes of channel on silica were 0.95 eV off, against 0.57. Six conduction edges by internal photoemission were from 0.4 eV too low to 1.4 eV too high. These figures are from before hydrogen was tethered to the anions in the melt. The channel's gap, which the barrier for electrons subtracts, is unchecked, as are the density, the permittivity and the bonds.", "properties": {}}, "caveats": ["The barriers rest on the dipoles of the film's faces, which the potential and the assumed amount of hydrogen set, and the standard errors leave that out. The potential feels no long-range field, and nothing keeps a film unpolarised. So a stack's barriers are for the film's middle, between faces whose own can differ by 2 eV. An insulator that is grown on a sheet may meet it quite differently, and its screening of the sheet's gap isn't included.", "A stack has a gap if r²SCAN gives it over 0.3 eV at its one k-point. The others are averaged in, and the mean is unsound if they are the majority.", "By our own rule, a cell is partly crystallised if its cations' strongest Bragg peak is over half a perfect crystal's. Glassy ones have 0.15 to 0.4 of it, and some lie between.", "The hybrid's gaps of these glasses can miss those of real films by about 2 eV either way. Silica's is 9.9 eV against a measured 8.9 (Afanas'ev and Stesmans, 2000).", "The quick quench leaves defects in some films, such as molecules of water, or silicon with under four anions."], "against_photoemission": "This very pair wasn't compared. In the check's SiO₂ on monolayer WS₂, the barrier for holes is 0.97 eV above one group's measured value. In the check's SiO₂ on multilayer WS₂, the insulator's conduction edge over the channel's valence edge is 0.59 eV above one group's measured value, and the barrier for holes is 0.85 eV above one group's measured value. This design may miss by another amount.", "this_stack": {"electron_barrier_ev": 2.696, "hole_barrier_ev": 4.195, "r2scan_gap_at_one_k_point_ev": 2.465}, "mean_of_all_stacks": {"electron_barrier_ev": 2.551, "hole_barrier_ev": 4.341, "percent_with_a_gap": 100.0}, "partly_crystallised": false, "strongest_bragg_peak_of_the_cations": 0.231, "closest_pair_across_without_hydrogen": {"atoms": "S–O", "angstrom": 2.92}, "hydrogens_on_no_anion": 0, "quench_ps": 13.8, "structure_from_learned_potential": {"lattice_angstrom": [[10.97, 0.0, 0.0], [-5.485, 9.5, 0.0], [0.0, 0.0, 27.948]], "sites_fractional": [["W", 0.1766, 0.6621, 0.0576], ["S", 0.8422, 0.3293, 0.0023], ["S", 0.8426, 0.3288, 0.1142], ["W", 0.3424, 0.9954, 0.0575], ["S", 0.0078, 0.6603, 0.0031], ["S", 0.0114, 0.6628, 0.1133], ["W", 0.1758, 0.1617, 0.0576], ["S", 0.8418, 0.8273, 0.0022], ["S", 0.8424, 0.8284, 0.1138], ["W", 0.3416, 0.4949, 0.0576], ["S", 0.0082, 0.1614, 0.002], ["S", 0.009, 0.1617, 0.1134], ["W", 0.5085, 0.829, 0.0578], ["S", 0.1749, 0.4951, 0.0018], ["S", 0.1757, 0.496, 0.1136], ["W", 0.5083, 0.3284, 0.0579], ["S", 0.1746, 0.9939, 0.0017], ["S", 0.1755, 0.9952, 0.1135], ["W", 0.6752, 0.6615, 0.0582], ["S", 0.3424, 0.3288, 0.0016], ["S", 0.3416, 0.3287, 0.1136], ["W", 0.842, 0.9946, 0.0579], ["S", 0.5094, 0.6624, 0.0021], ["S", 0.5082, 0.6624, 0.1136], ["W", 0.6759, 0.1621, 0.0582], ["S", 0.3424, 0.8285, 0.0016], ["S", 0.3422, 0.8294, 0.1133], ["W", 0.8417, 0.4945, 0.0584], ["S", 0.51, 0.1627, 0.002], ["S", 0.5084, 0.1618, 0.1137], ["W", 0.0089, 0.8282, 0.058], ["S", 0.6756, 0.4954, 0.0027], ["S", 0.6749, 0.4954, 0.1141], ["W", 0.0088, 0.3288, 0.0579], ["S", 0.6759, 0.9955, 0.0021], ["S", 0.6754, 0.9947, 0.1137], ["Zr", 0.565, 0.9478, 0.346], ["O", 0.0088, 0.2522, 0.8345], ["O", 0.4652, 0.779, 0.4678], ["O", 0.4053, 0.4728, 0.3219], ["O", 0.258, 0.5931, 0.2985], ["O", 0.3193, 0.2423, 0.7005], ["O", 0.2848, 0.8742, 0.4816], ["O", 0.1195, 0.7382, 0.9053], ["O", 0.133, 0.7221, 0.3834], ["O", 0.564, 0.5526, 0.7139], ["O", 0.6847, 0.2209, 0.4513], ["O", 0.0751, 0.4876, 0.7891], ["O", 0.3814, 0.514, 0.4499], ["O", 0.4116, 0.9248, 0.3929], ["O", 0.5869, 0.3748, 0.3252], ["Si", 0.9487, 0.1398, 0.4755], ["O", 0.2157, 0.9798, 0.3567], ["O", 0.4494, 0.3647, 0.5434], ["Si", 0.9645, 0.4507, 0.7462], ["O", 0.1923, 0.6124, 0.4643], ["Si", 0.9846, 0.6014, 0.8813], ["O", 0.7057, 0.6881, 0.6344], ["Zr", 0.9223, 0.8325, 0.5065], ["O", 0.7841, 0.6418, 0.5474], ["Si", 0.9386, 0.6787, 0.2593], ["Si", 0.2656, 0.0071, 0.4939], ["Si", 0.2256, 0.5704, 0.5766], ["O", 0.0627, 0.5019, 0.5652], ["O", 0.0656, 0.5341, 0.7007], ["Zr", 0.8359, 0.9351, 0.2815], ["Zr", 0.7797, 0.2392, 0.3908], ["Si", 0.6331, 0.2806, 0.6447], ["O", 0.0534, 0.0403, 0.8351], ["O", 0.3574, 0.2387, 0.2767], ["O", 0.7339, 0.0169, 0.3892], ["Si", 0.3192, 0.7518, 0.4918], ["O", 0.6658, 0.8175, 0.7299], ["O", 0.8185, 0.8771, 0.5593], ["Si", 0.4019, 0.491, 0.825], ["Si", 0.8721, 0.2278, 0.6791], ["O", 0.4545, 0.4679, 0.6275], ["Si", 0.4238, 0.3346, 0.3243], ["O", 0.6347, 0.8704, 0.294], ["O", 0.8616, 0.0228, 0.774], ["O", 0.8447, 0.4896, 0.759], ["O", 0.2278, 0.9736, 0.6767], ["Si", 0.3399, 0.135, 0.6667], ["O", 0.6489, 0.7202, 0.431], ["O", 0.0017, 0.6773, 0.5032], ["Si", 0.8908, 0.6468, 0.7791], ["O", 0.3382, 0.7606, 0.2228], ["O", 0.0126, 0.7504, 0.7435], ["O", 0.8999, 0.9782, 0.468], ["O", 0.946, 0.4055, 0.4541], ["O", 0.8841, 0.285, 0.7337], ["O", 0.0779, 0.0965, 0.3905], ["Si", 0.4337, 0.4857, 0.5703], ["O", 0.843, 0.5403, 0.292], ["Si", 0.4843, 0.6732, 0.432], ["O", 0.3476, 0.2536, 0.3731], ["Si", 0.5975, 0.5369, 0.6592], ["Si", 0.0073, 0.1297, 0.8003], ["Zr", 0.0003, 0.6118, 0.4354], ["O", 0.0282, 0.4792, 0.879], ["Zr", 0.0319, 0.8224, 0.678], ["O", 0.2486, 0.5798, 0.6342], ["O", 0.6436, 0.1532, 0.3394], ["O", 0.2831, 0.4685, 0.5572], ["O", 0.9247, 0.916, 0.6943], ["O", 0.8269, 0.4543, 0.3798], ["Si", 0.2674, 0.8675, 0.3644], ["O", 0.0968, 0.6983, 0.2614], ["O", 0.3596, 0.3688, 0.7852], ["Si", 0.2248, 0.1021, 0.3914], ["O", 0.8897, 0.7301, 0.4346], ["O", 0.2525, 0.4428, 0.7115], ["O", 0.8479, 0.1755, 0.508], ["Si", 0.4367, 0.224, 0.5671], ["Si", 0.3193, 0.5448, 0.3428], ["O", 0.9811, 0.6913, 0.6231], ["Si", 0.9138, 0.0572, 0.3784], ["O", 0.9254, 0.8117, 0.2748], ["O", 0.9444, 0.1979, 0.418], ["Si", 0.2645, 0.3159, 0.7371], ["O", 0.3237, 0.1675, 0.6108], ["O", 0.5838, 0.2529, 0.5898], ["O", 0.1105, 0.1994, 0.7551], ["O", 0.4356, 0.6833, 0.3757], ["O", 0.5012, 0.1689, 0.6767], ["Si", 0.2502, 0.7212, 0.2724], ["O", 0.7727, 0.2693, 0.6488], ["O", 0.79, 0.3842, 0.5309], ["Si", 0.8099, 0.2948, 0.4911], ["Si", 0.0935, 0.4231, 0.8383], ["O", 0.5522, 0.6463, 0.5571], ["O", 0.7256, 0.6208, 0.3587], ["O", 0.9522, 0.657, 0.8322], ["Si", 0.8181, 0.9556, 0.7202], ["O", 0.8017, 0.0607, 0.6832], ["O", 0.0301, 0.3117, 0.6557], ["O", 0.3139, 0.7209, 0.549], ["O", 0.2648, 0.0813, 0.4447], ["O", 0.5065, 0.6359, 0.797], ["O", 0.398, 0.1106, 0.5259], ["O", 0.758, 0.6717, 0.7808], ["O", 0.8781, 0.6385, 0.2047], ["O", 0.3281, 0.8509, 0.311], ["O", 0.1871, 0.4412, 0.3761], ["O", 0.1198, 0.9579, 0.5223], ["O", 0.8516, 0.8843, 0.3669], ["Si", 0.7446, 0.4942, 0.3385], ["O", 0.6735, 0.442, 0.6571], ["Si", 0.7133, 0.7205, 0.577], ["O", 0.2604, 0.483, 0.8469], ["Si", 0.6237, 0.671, 0.7559], ["O", 0.8705, 0.0165, 0.2187], ["Si", 0.1527, 0.4673, 0.6746], ["Si", 0.7795, 0.7417, 0.3981], ["O", 0.8402, 0.5352, 0.9128], ["O", 0.9236, 0.1101, 0.323], ["O", 0.4889, 0.4744, 0.8694], ["O", 0.1106, 0.2483, 0.4877], ["Zr", 0.9227, 0.5665, 0.5646], ["Zr", 0.1729, 0.4183, 0.4468], ["H", 0.2576, 0.1974, 0.2726], ["H", 0.4321, 0.7753, 0.2254], ["H", 0.9032, 0.068, 0.1893], ["H", 0.8565, 0.5466, 0.1941], ["H", 0.0689, 0.0721, 0.8677], ["H", 0.7622, 0.5371, 0.8977], ["H", 0.4384, 0.4373, 0.8989], ["H", 0.135, 0.826, 0.8923]]}, "structure_after_r2scan": {"lattice_angstrom": [[10.97, 0.0, 0.0], [-5.485, 9.5, 0.0], [0.0, 0.0, 27.948]], "sites_fractional": [["W", 0.186, 0.6907, 0.0594], ["S", 0.8519, 0.3572, 0.0041], ["S", 0.8516, 0.3569, 0.1164], ["W", 0.3518, 0.0236, 0.0594], ["S", 0.0177, 0.6901, 0.0045], ["S", 0.0212, 0.6913, 0.1156], ["W", 0.1849, 0.19, 0.0597], ["S", 0.8513, 0.8563, 0.0038], ["S", 0.8515, 0.8561, 0.1162], ["W", 0.3512, 0.5234, 0.0597], ["S", 0.0177, 0.1902, 0.0038], ["S", 0.0185, 0.1901, 0.1159], ["W", 0.5182, 0.8572, 0.0596], ["S", 0.1845, 0.5231, 0.0034], ["S", 0.1854, 0.5243, 0.116], ["W", 0.5176, 0.3564, 0.0597], ["S", 0.1844, 0.0231, 0.0035], ["S", 0.1856, 0.0238, 0.1159], ["W", 0.6846, 0.6901, 0.0601], ["S", 0.3514, 0.3568, 0.0034], ["S", 0.3512, 0.3567, 0.1159], ["W", 0.8512, 0.0229, 0.0599], ["S", 0.5183, 0.6901, 0.0037], ["S", 0.5175, 0.6903, 0.116], ["W", 0.6851, 0.1903, 0.06], ["S", 0.3521, 0.8572, 0.0031], ["S", 0.3519, 0.8577, 0.1155], ["W", 0.8516, 0.5237, 0.0602], ["S", 0.519, 0.1905, 0.0035], ["S", 0.5178, 0.1898, 0.1159], ["W", 0.0183, 0.857, 0.06], ["S", 0.6847, 0.5236, 0.0041], ["S", 0.6832, 0.5225, 0.1159], ["W", 0.0183, 0.3573, 0.06], ["S", 0.6854, 0.024, 0.0037], ["S", 0.6844, 0.0231, 0.116], ["Zr", 0.5582, 0.9389, 0.347], ["O", 0.0094, 0.2393, 0.8329], ["O", 0.4598, 0.7718, 0.4669], ["O", 0.4001, 0.4649, 0.3218], ["O", 0.2527, 0.5855, 0.2983], ["O", 0.3158, 0.2359, 0.6983], ["O", 0.2776, 0.8652, 0.4814], ["O", 0.1334, 0.7184, 0.9032], ["O", 0.1263, 0.7139, 0.3833], ["O", 0.5725, 0.5402, 0.7137], ["O", 0.6806, 0.2146, 0.4505], ["O", 0.071, 0.4745, 0.7877], ["O", 0.3745, 0.5053, 0.4498], ["O", 0.4034, 0.9176, 0.3928], ["O", 0.5832, 0.3672, 0.3269], ["Si", 0.9417, 0.1314, 0.4764], ["O", 0.206, 0.9697, 0.3551], ["O", 0.4528, 0.3608, 0.5437], ["Si", 0.9606, 0.442, 0.7453], ["O", 0.1868, 0.6041, 0.4634], ["Si", 0.9883, 0.5898, 0.8817], ["O", 0.7046, 0.6828, 0.6343], ["Zr", 0.9191, 0.8253, 0.5063], ["O", 0.7815, 0.6359, 0.5478], ["Si", 0.9332, 0.6717, 0.2601], ["Si", 0.2601, 0.9996, 0.4926], ["Si", 0.2216, 0.5612, 0.5756], ["O", 0.0585, 0.4928, 0.5638], ["O", 0.0624, 0.5267, 0.7], ["Zr", 0.8299, 0.9276, 0.2827], ["Zr", 0.7749, 0.232, 0.3901], ["Si", 0.6325, 0.2709, 0.6422], ["O", 0.0625, 0.0314, 0.8284], ["O", 0.361, 0.2354, 0.2754], ["O", 0.7267, 0.0089, 0.3907], ["Si", 0.3132, 0.7433, 0.4909], ["O", 0.6648, 0.8058, 0.7279], ["O", 0.8162, 0.8715, 0.559], ["Si", 0.3985, 0.48, 0.823], ["Si", 0.8709, 0.2189, 0.6779], ["O", 0.4538, 0.4615, 0.6279], ["Si", 0.4205, 0.3278, 0.3237], ["O", 0.6283, 0.8609, 0.2958], ["O", 0.8602, 0.0102, 0.7729], ["O", 0.8437, 0.4844, 0.7585], ["O", 0.2301, 0.9671, 0.6762], ["Si", 0.3394, 0.129, 0.6655], ["O", 0.6427, 0.7118, 0.4313], ["O", 0.9973, 0.6706, 0.5033], ["Si", 0.8925, 0.6407, 0.7804], ["O", 0.3309, 0.7529, 0.2223], ["O", 0.0158, 0.7451, 0.745], ["O", 0.8949, 0.9705, 0.4676], ["O", 0.9421, 0.3987, 0.455], ["O", 0.8777, 0.2768, 0.732], ["O", 0.0724, 0.0918, 0.3898], ["Si", 0.4327, 0.4793, 0.5707], ["O", 0.8393, 0.5333, 0.2932], ["Si", 0.4778, 0.6643, 0.4318], ["O", 0.3421, 0.2438, 0.3718], ["Si", 0.5998, 0.5291, 0.658], ["Si", 0.008, 0.1203, 0.7973], ["Zr", 0.9946, 0.604, 0.4355], ["O", 0.0212, 0.4606, 0.8776], ["Zr", 0.0349, 0.8135, 0.6789], ["O", 0.2445, 0.5736, 0.6331], ["O", 0.6372, 0.1444, 0.3398], ["O", 0.281, 0.4595, 0.5574], ["O", 0.9243, 0.9043, 0.6936], ["O", 0.8227, 0.4492, 0.3811], ["Si", 0.2599, 0.8592, 0.3637], ["O", 0.0913, 0.6914, 0.262], ["O", 0.3523, 0.3559, 0.7835], ["Si", 0.2172, 0.0931, 0.3897], ["O", 0.8847, 0.7232, 0.4347], ["O", 0.2547, 0.4405, 0.7101], ["O", 0.8404, 0.1675, 0.5083], ["Si", 0.4352, 0.2159, 0.5656], ["Si", 0.3133, 0.5366, 0.3425], ["O", 0.9808, 0.684, 0.6231], ["Si", 0.9067, 0.0503, 0.3794], ["O", 0.9203, 0.8045, 0.2766], ["O", 0.9386, 0.1908, 0.4189], ["Si", 0.2605, 0.3091, 0.7348], ["O", 0.3225, 0.1595, 0.6094], ["O", 0.5792, 0.2351, 0.5878], ["O", 0.1029, 0.1949, 0.7504], ["O", 0.4292, 0.675, 0.3756], ["O", 0.5017, 0.1666, 0.6759], ["Si", 0.2447, 0.7136, 0.2719], ["O", 0.771, 0.2579, 0.6465], ["O", 0.7841, 0.3781, 0.5305], ["Si", 0.8042, 0.2876, 0.491], ["Si", 0.0905, 0.4102, 0.8369], ["O", 0.5499, 0.6404, 0.5573], ["O", 0.72, 0.6147, 0.3588], ["O", 0.9503, 0.6457, 0.8335], ["Si", 0.8172, 0.9448, 0.719], ["O", 0.8033, 0.0519, 0.6821], ["O", 0.0296, 0.3051, 0.6552], ["O", 0.3093, 0.7115, 0.5479], ["O", 0.2557, 0.0691, 0.443], ["O", 0.504, 0.6237, 0.7945], ["O", 0.3945, 0.1061, 0.5231], ["O", 0.7611, 0.6683, 0.7813], ["O", 0.8692, 0.6313, 0.2063], ["O", 0.3228, 0.8423, 0.3109], ["O", 0.1805, 0.4325, 0.3756], ["O", 0.116, 0.9525, 0.5218], ["O", 0.8461, 0.878, 0.3678], ["Si", 0.7407, 0.4883, 0.3394], ["O", 0.677, 0.4356, 0.6514], ["Si", 0.7111, 0.7154, 0.5771], ["O", 0.2583, 0.4742, 0.8449], ["Si", 0.6256, 0.6611, 0.755], ["O", 0.8646, 0.0137, 0.2211], ["Si", 0.1511, 0.4615, 0.6739], ["Si", 0.7739, 0.7347, 0.3985], ["O", 0.8506, 0.5317, 0.9159], ["O", 0.913, 0.1032, 0.3241], ["O", 0.4862, 0.4624, 0.8666], ["O", 0.1036, 0.2413, 0.4885], ["Zr", 0.9189, 0.5587, 0.5649], ["Zr", 0.1658, 0.4083, 0.4462], ["H", 0.2711, 0.2155, 0.2633], ["H", 0.4236, 0.7638, 0.2233], ["H", 0.9028, 0.0678, 0.1925], ["H", 0.843, 0.5384, 0.1952], ["H", 0.1084, 0.0731, 0.858], ["H", 0.7749, 0.5438, 0.9043], ["H", 0.4383, 0.4256, 0.8964], ["H", 0.1522, 0.8122, 0.897]]}, "definitions": "The barrier for holes is the channel's valence edge less the insulator's, and that for electrons is the insulator's conduction edge less the channel's. By our own rule, the glass's valence edge passes over one filled level for every 20 anions, which in oxides usually puts it 0.2 to 0.7 eV under the highest, and with nitrogen can put it further. Its conduction edge passes over up to as many empty levels that are spread over fewer than ten atoms.", "run_times": ["r²SCAN and HSE06 on the channel in our DFT code, 2 runs (3 to 12 atoms): 22 to 28 s each on 16 vCPUs (AMD EPYC, Intel Xeon).", "melt, quench and vibrations of the glass with PET-MAD, 6 runs (105 atoms): 2,096 to 2,919 s each on 4 vCPUs (AMD EPYC).", "r²SCAN relaxation of the glass in our DFT code, 6 runs (105 atoms): 147 to 298 s each on 16 vCPUs (AMD EPYC, Intel Xeon).", "levels of the glass in our DFT code, once with HSE06 and twice with dielectric-dependent PBE0, 6 runs (105 atoms): 172 to 448 s each on 16 vCPUs (AMD EPYC, Intel Xeon).", "melt and quench of the film with PET-MAD, 16 runs (132 atoms): 1,744 to 2,681 s each on 4 vCPUs (AMD EPYC).", "relaxation of the sheet on the film with PET-MAD and D3, 16 runs (168 atoms): 298 to 774 s each on 4 vCPUs (AMD EPYC, Intel Xeon).", "r²SCAN+rVV10 relaxation of the stack in our DFT code, 16 runs (168 atoms): 59 to 331 s each on 16 vCPUs (AMD EPYC, Intel Xeon)."]}